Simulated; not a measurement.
{"material": "Ni(111) on Pt-ended PtCoO₂(0001) (delafossite structure)", "family": "metal films on metallic oxides", "design": {"metal": "Ni(111)", "substrate": "PtCoO2(0001):Pt"}, "interface": "Ni(111) on Pt-ended PtCoO₂(0001) (delafossite structure)", "metal_structure": "fcc", "model": "A clean film on a clean face, at 0 K. It is strained to a common cell with at least six of its atoms to a layer, and never to a smaller one or a multiple of that, even where the two lattices match, so it usually meets the face at many different sites. The work of adhesion is the work to part them, or twice the metal's surface energy if that is less. The contact angle follows from it by the Young–Dupré equation.", "method": "r²SCAN+rVV10 with PAW at 450 eV, in the DFT code. The learned potential PET-MAD searched for the face's reconstruction and the film's placing, and DFT relaxed the lowest that it found, with the ceramic's lower half held and the film's outer layers rigid. There is no dipole correction. Each material's crystal and surface energy, and an insulator's band edges, were calculated once beforehand, and aren't among this design's timed runs.", "check_against_measurements": {"summary": "No measurement of wetting was found for these crystals, so the values are unchecked. On insulating oxides and halides, the same method's changes were 0.73 J/m² off, against 0.84 for predicting none.", "properties": {}}, "warnings": ["This face's ending names its highest atoms, or an ionic crystal's highest cation, which needn't make up its whole outer plane.", "The pair was screened for reactions by a potential with no spin, which can miss this metal's."], "caution": "Some of these results are doubtful; see the notes after them.", "work_of_adhesion_J_per_m2": 4.94, "work_to_part_J_per_m2": 5.49, "work_to_part_before_sides_relax_J_per_m2": 5.63, "work_to_part_by_PET_MAD_J_per_m2": 4.78, "contact_angle_degrees": 0, "metal_surface_energy_J_per_m2": 2.47, "ceramic_surface_energy_mean_of_both_faces_J_per_m2": 2.87, "first_layer_above_highest_ceramic_atom_angstrom": 2.18, "first_layer_to_nearest_ceramic_atom": {"Ni–Pt": {"least_angstrom": 2.38, "mean_angstrom": 2.47}, "Ni–O": {"least_angstrom": 4.43, "mean_angstrom": 4.46}, "Ni–Co": {"least_angstrom": 5.26, "mean_angstrom": 5.38}}, "in_the_top_angstrom_of_a_cell_of_the_bare_face": "1 Pt", "area_angstrom2": 47.9, "film_principal_strains": [0.0115, 0.0115], "angle_as_laid_between_film_shortest_in_plane_bond_and_face_shortest_repeat_degrees": 19.1, "k_mesh": [4, 4, 1], "crystals": ["PtCoO₂ is indexed in R-3m, with a = 2.811 Å, c = 17.763 Å, as DFT relaxed it. It started from the Materials Project's entry mp-19210, which PET-MAD relaxed first."], "structure_relaxed_by_PET_MAD": {"cell_angstrom": [[-7.028, 2.435, 0.0], [-5.623, -4.869, 0.0], [0.0, 0.0, 29.094]], "elements": ["Pt", "Pt", "Pt", "Pt", "Pt", "Pt", "Pt", "O", "O", "O", "O", "O", "O", "O", "Co", "Co", "Co", "Co", "Co", "Co", "Co", "O", "O", "O", "O", "O", "O", "O", "Pt", "Pt", "Pt", "Pt", "Pt", "Pt", "Pt", "O", "O", "O", "O", "O", "O", "O", "Co", "Co", "Co", "Co", "Co", "Co", "Co", "O", "O", "O", "O", "O", "O", "O", "Ni", "Ni", "Ni", "Ni", "Ni", "Ni", "Ni", "Ni", "Ni", "Ni", "Ni", "Ni", "Ni", "Ni", "Ni", "Ni", "Ni", "Ni", "Ni", "Ni", "Ni", "Ni", "Ni", "Ni", "Ni", "Ni", "Ni", "Ni", "Ni", "Ni", "Ni", "Ni", "Ni", "Ni", "Ni", "Ni"], "positions_angstrom": [[-8.442, -3.272, 15.415], [-7.048, -0.801, 15.424], [-5.642, -3.23, 15.412], [-4.226, -0.828, 15.424], [-9.844, -0.808, 15.423], [-1.385, -0.807, 15.414], [-5.606, 1.635, 15.426], [-8.438, -3.248, 13.304], [-7.03, -0.806, 13.313], [-5.625, -3.236, 13.303], [-4.218, -0.81, 13.314], [-9.84, -0.806, 13.313], [-1.398, -0.81, 13.304], [-5.619, 1.629, 13.314], [-9.84, -2.432, 12.352], [-8.433, 0.004, 12.351], [-7.031, -2.431, 12.352], [-5.623, 0.004, 12.356], [-4.218, -2.43, 12.352], [-2.81, 0.002, 12.353], [-7.027, 2.44, 12.352], [-4.217, 0.814, 11.386], [-8.436, -1.62, 11.384], [-7.028, -4.055, 11.384], [-5.623, -1.618, 11.385], [-11.244, -1.618, 11.384], [-2.81, -1.621, 11.384], [-7.026, 0.815, 11.385], [-4.217, 0.812, 9.377], [-8.434, -1.623, 9.377], [-7.028, -4.058, 9.377], [-5.623, -1.623, 9.377], [-11.245, -1.623, 9.377], [-2.811, -1.623, 9.377], [-7.028, 0.812, 9.377], [-4.214, 0.808, 7.394], [-8.431, -1.626, 7.394], [-7.025, -4.061, 7.394], [-5.619, -1.626, 7.394], [-11.242, -1.626, 7.394], [-2.808, -1.626, 7.394], [-7.025, 0.808, 7.394], [-8.43, -3.25, 6.388], [-7.024, -0.816, 6.388], [-5.619, -3.25, 6.388], [-4.213, -0.816, 6.388], [-9.836, -0.816, 6.388], [-1.402, -0.816, 6.388], [-5.619, 1.619, 6.388], [-9.836, -2.439, 5.5], [-8.43, -0.004, 5.5], [-7.024, -2.439, 5.5], [-5.619, -0.004, 5.5], [-4.213, -2.439, 5.5], [-2.807, -0.004, 5.5], [-7.024, 2.431, 5.5], [-12.661, -1.344, 17.727], [-10.772, 0.316, 17.574], [-14.553, -2.896, 17.716], [-10.317, -2.123, 17.574], [-8.431, -0.497, 17.568], [-12.232, -3.76, 17.611], [-14.953, -0.479, 17.716], [-13.076, 1.098, 17.609], [-16.859, -2.069, 17.594], [-14.06, -1.577, 19.67], [-12.177, 0.05, 19.623], [-15.954, -3.204, 19.621], [-11.701, -2.406, 19.627], [-9.84, -0.766, 19.582], [-13.59, -4.019, 19.62], [-16.407, -0.764, 19.617], [-14.519, 0.879, 19.623], [-18.273, -2.388, 19.605], [-15.462, -1.849, 21.592], [-13.588, -0.226, 21.592], [-11.714, 1.397, 21.592], [-13.12, -2.661, 21.592], [-11.245, -1.037, 21.592], [-9.371, 0.586, 21.592], [-10.777, -3.472, 21.592], [-8.902, -1.849, 21.592], [-7.028, -0.226, 21.592], [-12.651, -1.308, 23.594], [-10.777, 0.315, 23.594], [-14.525, -2.931, 23.594], [-10.308, -2.12, 23.594], [-8.434, -0.496, 23.594], [-12.182, -3.743, 23.594], [-14.994, -0.496, 23.594], [-13.12, 1.127, 23.594], [-16.868, -2.12, 23.594]]}, "structure_relaxed_by_DFT": {"cell_angstrom": [[-7.028, 2.435, 0.0], [-5.623, -4.869, 0.0], [0.0, 0.0, 29.094]], "elements": ["Pt", "Pt", "Pt", "Pt", "Pt", "Pt", "Pt", "O", "O", "O", "O", "O", "O", "O", "Co", "Co", "Co", "Co", "Co", "Co", "Co", "O", "O", "O", "O", "O", "O", "O", "Pt", "Pt", "Pt", "Pt", "Pt", "Pt", "Pt", "O", "O", "O", "O", "O", "O", "O", "Co", "Co", "Co", "Co", "Co", "Co", "Co", "O", "O", "O", "O", "O", "O", "O", "Ni", "Ni", "Ni", "Ni", "Ni", "Ni", "Ni", "Ni", "Ni", "Ni", "Ni", "Ni", "Ni", "Ni", "Ni", "Ni", "Ni", "Ni", "Ni", "Ni", "Ni", "Ni", "Ni", "Ni", "Ni", "Ni", "Ni", "Ni", "Ni", "Ni", "Ni", "Ni", "Ni", "Ni", "Ni", "Ni"], "positions_angstrom": [[-8.466, -3.322, 15.43], [-7.078, -0.778, 15.433], [-5.666, -3.189, 15.426], [-4.24, -0.863, 15.434], [-9.845, -0.806, 15.45], [-1.329, -0.816, 15.429], [-5.561, 1.644, 15.436], [-8.439, -3.252, 13.305], [-7.03, -0.812, 13.31], [-5.628, -3.239, 13.302], [-4.218, -0.811, 13.31], [-9.842, -0.81, 13.315], [-1.399, -0.812, 13.304], [-5.624, 1.625, 13.311], [-9.84, -2.434, 12.35], [-8.436, 0.001, 12.349], [-7.031, -2.434, 12.349], [-5.624, 0.001, 12.353], [-4.219, -2.434, 12.349], [-2.812, -0.001, 12.35], [-7.029, 2.437, 12.35], [-4.218, 0.811, 11.378], [-8.438, -1.623, 11.377], [-7.03, -4.057, 11.377], [-5.625, -1.621, 11.377], [-11.246, -1.621, 11.377], [-2.812, -1.624, 11.377], [-7.028, 0.813, 11.378], [-4.217, 0.812, 9.377], [-8.434, -1.623, 9.377], [-7.028, -4.058, 9.377], [-5.623, -1.623, 9.377], [-11.245, -1.623, 9.377], [-2.811, -1.623, 9.377], [-7.028, 0.812, 9.377], [-4.214, 0.808, 7.394], [-8.431, -1.626, 7.394], [-7.025, -4.061, 7.394], [-5.619, -1.626, 7.394], [-11.242, -1.626, 7.394], [-2.808, -1.626, 7.394], [-7.025, 0.808, 7.394], [-8.43, -3.25, 6.388], [-7.024, -0.816, 6.388], [-5.619, -3.25, 6.388], [-4.213, -0.816, 6.388], [-9.836, -0.816, 6.388], [-1.402, -0.816, 6.388], [-5.619, 1.619, 6.388], [-9.836, -2.439, 5.5], [-8.43, -0.004, 5.5], [-7.024, -2.439, 5.5], [-5.619, -0.004, 5.5], [-4.213, -2.439, 5.5], [-2.807, -0.004, 5.5], [-7.024, 2.431, 5.5], [-12.658, -1.366, 17.73], [-10.75, 0.315, 17.587], [-14.575, -2.884, 17.717], [-10.332, -2.108, 17.589], [-8.439, -0.516, 17.583], [-12.278, -3.783, 17.582], [-14.933, -0.463, 17.717], [-13.033, 1.073, 17.581], [-16.86, -2.02, 17.564], [-14.059, -1.574, 19.669], [-12.175, 0.036, 19.62], [-15.975, -3.194, 19.611], [-11.697, -2.428, 19.618], [-9.839, -0.767, 19.594], [-13.605, -4.007, 19.615], [-16.391, -0.756, 19.613], [-14.498, 0.896, 19.613], [-18.272, -2.386, 19.577], [-15.463, -1.846, 21.599], [-13.589, -0.223, 21.599], [-11.714, 1.4, 21.599], [-13.12, -2.658, 21.599], [-11.246, -1.034, 21.599], [-9.372, 0.589, 21.599], [-10.777, -3.469, 21.599], [-8.903, -1.846, 21.599], [-7.029, -0.223, 21.599], [-12.652, -1.305, 23.6], [-10.777, 0.318, 23.6], [-14.526, -2.928, 23.6], [-10.309, -2.117, 23.6], [-8.434, -0.494, 23.6], [-12.183, -3.74, 23.6], [-14.994, -0.494, 23.6], [-13.12, 1.13, 23.6], [-16.869, -2.117, 23.6]]}, "work_of_adhesion_is_capped": "The calculated work to part is larger than the metal's own work of cohesion, so the work of adhesion is the latter. The work to part is the interface's, and a margin of under about 0.1 J/m² doesn't settle which would break first.", "notes_on_the_results": {"known_limit": "There is no Hubbard U, and no spin unless the metal is a magnet, so the oxide's metal ions at the cut face may be poorly described. "}, "run_times": ["search of a film's placings with PET-MAD (92 atoms): 28 s on 16 vCPUs (Intel Xeon).", "r²SCAN+rVV10 relaxation of a slab, 5 runs (36 to 92 atoms): 48 to 558 s each on 16 vCPUs (AMD EPYC)."]}